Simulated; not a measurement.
{"formula": "NiTaO4", "space_group": "P2/c", "property": "orbital make-up of the electronic states", "method": {"name": "r²SCAN+U (U = 2.4 eV on Ni), with Löwdin's projections of the states", "program": "our DFT code", "known_error": "In our tests on eleven compounds of Cr to Ni, VASP's U, which acts on other orbitals than our DFT code's, gave the d states 1 to 9 points more of the valence edge, in one made the lowest empty state another band's, and moved the d states' centre up by up to 0.4 eV and the anion's p down by up to 0.6 in the five where those were compared, while another choice of orbitals often changes a share by 10 to 60% of itself."}, "notes": ["Our DFT code projects the states on free atoms' orbitals, made orthogonal by Löwdin's method, and our own script averages over energy, so counts and shares are approximate.", "A shell's centre is the mean energy of the middle 80% of its filled states, over all its element's atoms, and its marks are the means around their 10% and 90% points. Its count includes its share of the bonds, so a formally empty shell has one too.", "What a shell has below the lowest energy that is counted, as in the 2s bands of N, O and F, is left out, so its count can be short.", "Energies are from the valence-band top, and states are counted down to −12 eV. A shell may have gaps between its marks, so its centre is a mean and needn't be a level. Weight in a distant band can pull a mark far out, and the centre too.", "The U lowers the filled states of the shell that it acts on and raises the empty ones, so these figures depend on its size.", "The shares of the highest filled and the lowest empty state are means over any states that are degenerate with them. Those within 0.3 eV can differ, since a flatter band nearby can outweigh that state.", "The rest of the states lies in shells that aren't named, such as most elements' outer s, or in no orbital, as between the atoms. Most metals' empty p shells aren't projected on, so their neighbours' counts and shares take in part of that weight.", "These states are calculated without spin–orbit coupling, which would split Ta 5d.", "The remaining notes are on the crystal's structure and ground state.", "In our tests on oxides, the gap in r²SCAN with a U missed measured ones by 0.5 eV on average, and was about as often too wide as too narrow.", "r²SCAN+U can choose the wrong magnetic order, or give one to a crystal that really has none."], "caution": "The crystal's structure or ground state is in some doubt; see the notes after the results.", "structure": {"cell": {"a": 4.524, "b": 5.446, "c": 5.067, "beta": 93.75}, "sites": [["Ni", "2e", 0, 0.1481, 0.25], ["Ta", "2f", 0.5, 0.6829, 0.25], ["O", "4g", 0.231, 0.1034, 0.909], ["O", "4g", 0.2692, 0.3862, 0.4137]], "relaxed_in": "r²SCAN+U (U = 2.4 eV on Ni)", "starting_structure": "a calculated one from the Open Quantum Materials Database"}, "values": {"filled_shells": {"Ni 3d": {"electrons_per_atom": 8.0, "centre_eV": -3.43, "lower_mark_eV": -5.7, "upper_mark_eV": -1.3}, "Ta 5d": {"electrons_per_atom": 2.3, "centre_eV": -4.12, "lower_mark_eV": -6.0, "upper_mark_eV": -1.5}, "O 2p": {"electrons_per_atom": 4.9, "centre_eV": -3.02, "lower_mark_eV": -5.7, "upper_mark_eV": -0.7}}, "shares_within_0.3_eV_of_the_valence_band_top_percent": {"O 2p": 75, "Ni 3d": 20, "Ta 5d": 3, "the rest": 3}, "shares_within_0.3_eV_of_the_conduction_band_bottom_percent": {"O 2p": 51, "Ni 3d": 35, "Ta 5d": 9, "the rest": 5}, "shares_of_the_highest_filled_state_percent": {"O 2p": 76, "Ni 3d": 20, "Ta 5d": 2, "the rest": 2}, "shares_of_the_lowest_empty_state_percent": {"O 2p": 51, "Ni 3d": 35, "Ta 5d": 9, "the rest": 5}, "other_spins_edge_below_the_valence_band_top_eV": 0.24, "other_spins_edge_above_the_conduction_band_bottom_eV": 1.9, "top_and_bottom_have_opposite_spins": false}, "ground_state": {"method": "r²SCAN+U", "program": "our DFT code", "energy_above_hull_meV_per_atom": 100, "magnetic_order": "ferromagnetic"}, "notes_on_the_results": {"notes": ["The remaining notes are on the crystal's structure and ground state.", "Another structure of this formula, one built by analogy with a form of FeTaO₄, in space group I4_1md, lies 10 meV per atom below the crystal.", "The electrons with a U may settle in several states, and this is the lowest that a search found in this cell."]}, "run_times": {"this_property": ["Our DFT code, r²SCAN+U single point with density of states (12 atoms, 252 k-points, 1,320-point k-mesh for the density of states, spin-polarised): 47 s on 16 vCPUs (AMD EPYC)."]}}